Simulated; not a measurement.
{"formula": "SrTeBr6", "space_group": "C2/m", "property": "Bader charges", "method": {"name": "r²SCAN+rVV10, with Bader's analysis of the density", "program": "our DFT code", "known_error": "In our tests on over 100 crystals, our DFT code's and VASP's mean charges of an element differed by 0.01 e in the median, and by about 0.3 e at most, in perchlorates, where our DFT code's match a calculation with all the electrons."}, "notes": ["A Bader charge is not an oxidation state: in a salt it's usually smaller, and in an alloy it also counts how the atoms share the space.", "Our own script averages the atoms' charges, and gives any maximum of the density on a bond between two like atoms of a non-metal or metalloid to those atoms.", "The values leave out spin–orbit coupling.", "The remaining notes are on the crystal's structure and ground state.", "The gap of a halide in r²SCAN+rVV10 is typically 25 to 35% too narrow, by our tests.", "With spin–orbit coupling a gap in r²SCAN+rVV10 is usually too narrow, so it needn't be nearer the real one than the gap without."], "values": {"mean_charges_e": {"Sr": 1.6, "Te": 1.47, "Br": -0.51}, "mean_basin_volumes_Å3": {"Sr": 19.9, "Te": 19.4, "Br": 39.5}}, "structure": {"cell": {"a": 7.239, "b": 11.486, "c": 6.992, "beta": 106.82}, "sites": [["Sr", "2a", 0, 0, 0], ["Te", "2d", 0, 0.5, 0.5], ["Br", "4i", 0.2451, 0, 0.7144], ["Br", "8j", 0.2094, 0.3306, 0.7409]], "relaxed_in": "r²SCAN+rVV10", "starting_structure": "a calculated one from the Alexandria database"}, "ground_state": {"method": "r²SCAN+rVV10", "program": "our DFT code", "energy_above_hull_meV_per_atom": 80, "magnetic_order": "none"}, "run_times": {"this_property": ["Our DFT code, r²SCAN+rVV10 single point with Bader charges (8 atoms, 150 k-points): 12 s on 4 vCPUs (AMD EPYC)."]}}